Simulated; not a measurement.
{"formula": "CuAlCOCl4", "space_group": "P-1", "property": "Seebeck coefficient against doping and temperature", "of": {"carriers": "electrons"}, "method": {"name": "Boltzmann equation at a constant relaxation time, on HSE06's bands with spin–orbit coupling, as our own script fitted them to its levels and r²SCAN's", "program": "The DFT code and BoltzTraP2 26.3.1", "known_error": "In our only tests with gaps over 1 eV in r²SCAN, on three oxides and TiCoSb, whose gaps reach 2.2 eV, it fell short of all 14 measured coefficients, typically by a third."}, "notes": ["BoltzTraP2 interpolated the bands from 75 k-points that symmetry leaves distinct, and misses further points near the edges by about 3 meV.", "Each mass is that of one parabolic band with as many electrons and the same conductivity or Seebeck coefficient.", "The values without an axis are for grains of all orientations side by side. In so low a symmetry the axes are the conductivity's principal ones, which are found anew at each doping and temperature.", "While one sign of carrier conducts, the coefficient depends on how the relaxation time changes with energy, and not on its length. The second set of values has scattering in proportion to the density of states, which in doped crystals missed measurements by more, nearly always falling short, and sometimes had the wrong sign.", "Doping only moves the Fermi level in the static crystal's bands, which is crude at 10²¹ per cm³. Phonon drag and polarons are left out, and whether the crystal can be so doped or so heated isn't calculated.", "The remaining notes are on the crystal's structure and ground state.", "r²SCAN binds monovalent Cu in halides too weakly against divalent Cu and the metal, by 0.3 to 0.5 eV for each Cu atom in our tests against measurement. So it makes the real CuCl, CuBr and CuI unstable, and halides with less Cu too stable.", "r²SCAN+rVV10 puts Cu's and Ag's filled d levels too high, so such a compound's gap is typically 1 to 2 eV too narrow, and can close."], "caution": "Some of these results are doubtful; see the notes after them.", "values": {"net_doping_per_cm3": [1e+18, 1e+19, 1e+20, 1e+21], "seebeck_coefficient_microvolt_per_K": {"300 K": [-766, -567, -369, -173], "600 K": [-818, -619, -421, -222], "900 K": [-840, -642, -443, -243]}, "seebeck_coefficient_with_scattering_by_density_of_states_microvolt_per_K": {"300 K": [-726, -527, -330, -142], "600 K": [-805, -607, -408, -213], "900 K": [-836, -638, -440, -242]}, "seebeck_coefficient_by_axis_microvolt_per_K": {"best conducting": {"300 K": [-769, -570, -372, -173], "600 K": [-819, -621, -422, -223], "900 K": [-843, -644, -446, -246]}, "second": {"300 K": [-750, -552, -354, -157], "600 K": [-809, -610, -412, -221], "900 K": [-848, -650, -451, -253]}, "third": {"300 K": [-781, -583, -385, -192], "600 K": [-825, -627, -428, -220], "900 K": [-825, -626, -427, -225]}}, "conductivity_over_relaxation_time_1e18_per_ohm_m_s": {"300 K": [0.0021, 0.021, 0.21, 1.8], "600 K": [0.0012, 0.012, 0.12, 1.1], "900 K": [0.00085, 0.0085, 0.085, 0.8]}, "conductivity_over_relaxation_time_by_axis_1e18_per_ohm_m_s": {"best conducting": {"300 K": [0.0031, 0.031, 0.3, 2.7], "600 K": [0.0018, 0.018, 0.17, 1.6], "900 K": [0.0013, 0.013, 0.12, 1.2]}, "second": {"300 K": [0.002, 0.02, 0.19, 1.6], "600 K": [0.00099, 0.0099, 0.098, 0.9], "900 K": [0.0007, 0.007, 0.07, 0.67]}, "third": {"300 K": [0.0013, 0.013, 0.13, 1.2], "600 K": [0.00086, 0.0086, 0.085, 0.79], "900 K": [0.00059, 0.0059, 0.059, 0.54]}}, "fermi_level_above_the_conduction_band_bottom_eV": {"300 K": [-0.18, -0.12, -0.06, 0.0], "600 K": [-0.42, -0.3, -0.18, -0.06], "900 K": [-0.66, -0.48, -0.31, -0.12]}, "conductivity_mass_in_electron_masses": {"300 K": [13, 13, 13, 15], "600 K": [23, 23, 24, 26], "900 K": [33, 33, 33, 35]}, "seebeck_mass_in_electron_masses": {"300 K": [8.2, 8.2, 8.2, 7.5], "600 K": [6.2, 6.2, 6.1, 5.8], "900 K": [4.9, 4.9, 4.9, 4.6]}, "highest_power_factor_over_relaxation_time_1e10_W_per_m_K2_s": {"300 K": 5.5, "600 K": 5.4, "900 K": 4.7}, "doping_at_that_power_factor_per_cm3": {"300 K": 8e+20, "600 K": 1e+21, "900 K": 1e+21}, "seebeck_coefficient_at_that_power_factor_microvolt_per_K": {"300 K": -192, "600 K": -222, "900 K": -243}, "gap_of_these_bands_eV": 5.48}, "structure": {"cell": {"a": 6.889, "b": 6.664, "c": 8.443, "alpha": 69.93, "beta": 84.7, "gamma": 86.1}, "sites": [["Cu", "2i", 0.2421, 0.0266, 0.2256], ["Al", "2i", 0.2497, 0.214, 0.7612], ["C", "2i", 0.2639, 0.294, 0.2265], ["O", "2i", 0.2859, 0.4562, 0.2359], ["Cl", "2i", 0.0195, 0.1814, 0.6139], ["Cl", "2i", 0.211, 0.4964, 0.8212], ["Cl", "2i", 0.2569, 0.9266, 0.9846], ["Cl", "2i", 0.4824, 0.7912, 0.3926]], "relaxed_in": "r²SCAN+rVV10", "starting_structure": "a calculated one from the Materials Cloud three-dimensional crystals database, as copied in the data set Massive Atomic Diversity"}, "ground_state": {"method": "r²SCAN+rVV10", "program": "dft", "energy_above_hull_meV_per_atom": 134, "magnetic_order": "none"}, "notes_on_the_results": {"notes": ["The electrons are so heavy that they may hop rather than move in bands, which the calculation assumes.", "The bands are r²SCAN's, corrected by a fit to HSE06's own levels at 37 k-points. Near the edges the fit misses a point that is left out of it by about 5 meV, on average.", "The bands have a gap of 5.48 eV, against a gap of 4.04 eV in r²SCAN with spin–orbit coupling.", "Within 0.3 eV of their bottom, the conduction bands have minima at the zone-boundary point k = (0, 0.5, 0) (one valley), at the zone-boundary point k = (0, 0.5, 0) (one valley, 0.04 eV higher), at a point near k = (−0.02, 0.27, 0.5) (2 valleys, 0.11 eV higher) and at a point near k = (0.02, 0.33, 0.27) (2 valleys, 0.17 eV higher). Here k is in the reciprocal axes of the conventional cell. Valleys with a barrier of under 15 meV between them count as one.", "The highest power factor is sought among the dopings of 10¹⁷ to 10²¹ per cm³ that give the coefficient the carriers' own sign, and leave the Fermi level within 0.5 eV of the gap. At 600 and 900 K it is still rising at one of those limits.", "The remaining notes are on the crystal's structure and ground state.", "The crystal's relaxation moved far from the starting structure."]}, "run_times": {"this_property": ["r²SCAN single point (16 atoms, 32 k-points): 16 s on 4 vCPUs (AMD EPYC).", "r²SCAN single point (16 atoms, 120 k-points): 11 s on 16 vCPUs (AMD EPYC).", "r²SCAN single point with band energies, 2 runs (16 atoms, 32 k-points): 11 s (bands at 106 k-points) and 11 s (bands at 53 k-points) on 16 vCPUs (AMD EPYC).", "r²SCAN single point with band energies (16 atoms, 32 k-points, bands at 15 k-points): 16 s on 4 vCPUs (AMD EPYC).", "r²SCAN+SOC single point with band energies, 4 runs (16 atoms, 32 k-points): from 20 s (bands at 22 k-points) to 65 s (bands at 61 k-points) on 16 vCPUs (Intel Xeon), summing to 2.5 min.", "Gaussian-process model of a hybrid's correction to the bands, 3 runs: 1 to 2 s each on 4 vCPUs (Intel Xeon), summing to 4 s.", "HSE06+SOC single point with band energies, 2 runs (16 atoms, 12 k-points, light settings): 3.1 min (bands at 18 k-points) and 4.4 min (bands at 12 k-points) on 16 vCPUs (Intel Xeon).", "BoltzTraP2, band interpolation and Boltzmann transport (16 atoms, 15 bands, 75 irreducible k-points): 3 s on 4 vCPUs (Intel Xeon).", "BoltzTraP2, band interpolation and search for valleys (16 atoms, 15 bands, 75 irreducible k-points): 2 s on 4 vCPUs (Intel Xeon).", "Together these used 2.9 vCPU-hours."]}}